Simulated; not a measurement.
{"formula": "Ca3Al3NbSi2O14", "space_group": "P321", "property": "quasiparticle band gap", "method": {"name": "G₀W₀ from r²SCAN, without phonons or spin–orbit coupling, but for the values that name the coupling", "program": "dft", "known_error": "In our tests on 47 oxides of early transition metals, G₀W₀ from r²SCAN was nearly always too wide: by 0.3 eV on average against ten band gaps, and by 1.2 against 37 edges of absorption. With Ti, V or Cr that is probably partly because our basis is incomplete."}, "notes": ["For the gap with spin–orbit coupling, each band edge is moved as the coupling moves it in r²SCAN.", "Excitons absorb light below this gap: by some tens of meV in a covalent semiconductor, by up to several tenths of an eV in an oxide, and by 1 to 4 eV where molecular ions or separate groups, such as NO₂⁻ or VO₄³⁻, hold them.", "The DFT code gives the quasiparticle levels, and our own scripts extrapolate them in plane waves and k-points and interpolate them onto a denser mesh of k-points.", "Coordinates of k are in the reciprocal axes of the conventional cell."], "caution": "Some of these results are doubtful; see the notes after them.", "values": {"band_gap_eV": 6.66, "gap_type": "direct, or nearly so", "valence_top_at": "M", "conduction_bottom_at": "M", "least_direct_gap_eV": 6.66, "numerical_error_eV": 0.08, "quasiparticle_weight_at_valence_top": 0.78, "quasiparticle_weight_at_conduction_bottom": 0.8, "gap_between_the_same_states_in_r²SCAN_eV": 4.52, "gap_between_the_same_states_with_bare_exchange_eV": 15.7, "band_gap_with_spin_orbit_eV": 6.66, "least_direct_gap_with_spin_orbit_eV": 6.66}, "structure": {"cell": {"a": 8.011, "c": 4.911}, "sites": [["Ca", "3e", 0.4232, 0, 0], ["Al", "3f", 0.7435, 0, 0.5], ["Nb", "1a", 0, 0, 0], ["Si", "2d", "1/3", "2/3", 0.4558], ["O", "2d", "1/3", "2/3", 0.7812], ["O", "6g", 0.0905, 0.2269, 0.7579], ["O", "6g", 0.155, 0.6835, 0.3197]], "relaxed_in": "r²SCAN", "starting_structure": "a calculated one from the Materials Cloud three-dimensional crystals database, as copied in the data set Massive Atomic Diversity"}, "ground_state": {"method": "r²SCAN", "program": "dft", "energy_above_hull_meV_per_atom": 17, "band_gap_eV": 4.47, "magnetic_order": "none"}, "notes_on_the_results": {"notes": ["Those differ slightly, which adds to the error of any difference between the runs, and can by itself fail a check.", "Other k-points, in another valley or along a flat band, lie so near an edge in energy that whether the gap is direct is too close to tell. Taken at face value, the valence band is 0.01 eV lower at K than at M, and the conduction band is about as high at Γ as at M.", "In r²SCAN the valence-band top is at a point near k = (0, 0, 0.33), where G₀W₀'s band is too near its own top to tell which is higher.", "In r²SCAN the conduction-band bottom is at Γ, where G₀W₀'s band is too near its own bottom to tell which is lower.", "On 18 k-points, with the screening and the empty bands cut off at 100 eV, G₀W₀'s gap is an unconverged 6.51 eV. Extrapolating the mesh, from 12 and 18 points, changes that by −0.05 eV. Extrapolating the basis, by runs with harder PAW files and cutoffs of up to 260 eV on a coarser mesh, and by a remainder that is fitted to higher cutoffs in small cells, changes it by +0.20 eV. The numerical error is about ±0.08 eV, mostly from the basis.", "Spin–orbit coupling changes r²SCAN's gap by under 0.02 eV."]}, "run_times": {"this_property": ["G₀W₀@r²SCAN quasiparticle energies with their ground state, 3 runs (23 atoms, 692 bands, 100 eV screening cutoff): from 8 s (2 k-points) to 56 s (18 k-points) on 4 vCPUs (AMD EPYC), summing to 98 s.", "G₀W₀@r²SCAN quasiparticle energies with their ground state, 2 runs (23 atoms, 2 k-points): 76 s (751 bands, 105 eV screening cutoff) and 6.9 min (1,398 bands, 165 eV screening cutoff) on 4 vCPUs (AMD EPYC).", "G₀W₀@r²SCAN quasiparticle energies with their ground state (23 atoms, 2 k-points, 2,682 bands, 260 eV screening cutoff): 7.0 min on 16 vCPUs (AMD EPYC).", "r²SCAN single point with band energies (23 atoms, 36 k-points, bands at 6 k-points): 9 s on 4 vCPUs (AMD EPYC).", "r²SCAN+SOC single point with band energies (23 atoms, 36 k-points, with a search for the band edges over many further k-points): 25 s on 16 vCPUs (AMD EPYC).", "Together these used 2.6 vCPU-hours."]}}